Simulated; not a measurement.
{"material": "amorphous SiO₂/largely crystalline HfO₂ with an oxide layer of 50% Ge and 50% Lu", "family": "dipole layers between amorphous silica and largely crystalline hafnia", "design": {"dopant": "Ge", "codopant": "Lu", "share": 50}, "added_cations_1e14_per_cm2": {"Ge": 3.63, "Lu": 3.63}, "method": "Learned potentials made this structure. NEP89 quenched the two films, and PET-MAD relaxed them, and then, with every mass set to 25 u, melted the middle of the stack at 5000 K, held it at 3200 K for 4.5 ps, cooled it to 1400 K in 9 ps and then to 100 K, and relaxed it. r²SCAN at 500 eV (PAW, Γ point, dipole correction) then relaxed it for up to 12 steps, towards 0.12 eV/Å. Atoms tagged 0 stayed where the potentials put them, and those tagged 2 moved as one body. The undoped stacks' and crystalline oxides' values were calculated beforehand in the DFT code, with the same PAW files. A threshold shift is the vacuum step of a blank, which is the same stack with a layer of HfO₂, less this stack's.", "check_against_measurements": "This method missed its check: for six elements, differences between mean shifts were 0.32 V off, where 0.25 was allowed and predicting no change gives 0.44. That supports a large change's direction, and not its size. The other quantities are unchecked. No measured shift was compared for Ge. No measured shift was compared for Lu.", "limits": "There is no silicon channel, gate metal or fixed charge, and the layer was put at the interface by hand. The potentials have no explicit long-range electrostatics. PET-MAD's energies favour large dipoles more than r²SCAN's do, so it probably exaggerates differences between layers. The slab's free faces can set its gap. The melt's height is fixed by an assumed volume for each oxide, which the added thickness mostly repeats.", "note": "This is one small glass. Its step scatters from glass to glass by 0.6 to 1.2 V, depending on the layer, so only the mean of many is a prediction. A state's shares are as the DFT code divides it among the atoms, and another division would give other shares.", "zero_of_the_shifts": "The blank only adds HfO₂ to HfO₂, which should shift nothing, yet its vacuum step lies 0.26 ± 0.05 V from that of the stack with no layer, for an unknown cause. So the zero of these shifts is unsure by about that much, and those from the blank were mostly more negative than the measured ones. This layer's mean shift is negative from the blank and positive from the stack with no layer, so the calculation doesn't show which way it moves a threshold.", "threshold_shift_of_all_cells_V": {"mean": -0.124, "standard_error": 0.075, "cells": 124, "mean_from_the_stack_with_no_layer": 0.142}, "r2SCAN": {"vacuum_step_hafnia_less_silica_eV": -0.859, "slab_gap_eV": 3.669, "highest_filled_state_shares": {"O": 0.95, "Si": 0.0, "Hf": 0.05, "Ge": 0.0, "Lu": 0.0}, "lowest_empty_state_shares": {"O": 0.49, "Si": 0.01, "Hf": 0.29, "Ge": 0.15, "Lu": 0.07}, "threshold_shift_V": -0.966, "largest_force_left_eV_per_angstrom": 0.101, "dopants": {"Ge": {"effective_coordination_number": 4.15, "oxygen_bond_angstrom": 1.781, "share_of_its_oxygens_on_Si": 0.18, "share_of_its_oxygens_on_Hf": 0.71}, "Lu": {"effective_coordination_number": 5.71, "oxygen_bond_angstrom": 2.248, "share_of_its_oxygens_on_Si": 0.05, "share_of_its_oxygens_on_Hf": 0.86}}, "Si_O_Si_bridges": 45, "oxygens_on_one_Si": 6, "O_O_bonds": 0}, "structure_from_the_learned_potentials": {"cell_angstrom": [10.5, 10.5, 29.0], "elements": "O Si O O O O O O Si Si O O O Si O O O Si O O Si O O O Si Si O Si Si Si Si O O O O O O Si Si O Si O Si O O O O O Si Si O O O Si O O O Si O O Si O Si O O Si Si O O O O O Hf O O O Hf O O O O O O O O O Hf O Hf O O O O O O O Hf O O O O O Hf O Hf O O O Hf O Hf Hf Hf O O O Hf O Hf Hf O O O Hf Hf O Hf O Hf O O Hf O O O Hf O Hf Hf Hf O Hf O O O O O Ge O Lu O Lu Ge O Ge O O Lu Lu Ge O O O O O O", "tags": "1100001100011111010100011011000110001000100101011100010010010101011010002121112222112222121221221112211112122222121211112112212221221111121221111111111111111111111111", "positions_angstrom": [[8.723, 3.926, 12.232], [0.84, 1.054, 9.348], [7.84, 9.416, 5.678], [8.157, 5.403, 7.468], [1.144, 0.239, 5.925], [3.814, 4.537, 5.666], [7.101, 9.099, 10.403], [6.843, 0.913, 9.613], [5.002, 1.686, 6.201], [2.759, 5.348, 6.628], [5.724, 2.92, 5.455], [6.513, 9.794, 12.833], [4.599, 10.118, 10.159], [3.297, 0.173, 11.004], [7.064, 5.713, 11.582], [4.976, 6.98, 12.498], [7.448, 3.324, 8.976], [8.6, 5.274, 11.365], [1.737, 1.59, 8.047], [3.41, 2.232, 15.18], [8.158, 5.497, 5.84], [0.932, 2.723, 5.727], [3.029, 6.828, 6.047], [9.118, 5.02, 9.853], [10.044, 7.906, 11.712], [9.995, 9.21, 8.731], [10.033, 8.498, 10.188], [10.076, 1.181, 12.015], [6.322, 9.556, 6.245], [4.019, 7.942, 6.663], [8.679, 4.283, 8.518], [5.092, 5.78, 10.052], [9.676, 6.358, 11.848], [1.177, 5.092, 6.527], [6.14, 9.698, 7.862], [0.122, 8.522, 5.682], [9.94, 1.984, 13.442], [4.744, 5.787, 8.525], [5.435, 4.437, 5.909], [9.903, 0.354, 8.78], [5.439, 5.699, 11.628], [5.652, 0.36, 5.584], [0.051, 3.935, 6.305], [4.668, 4.352, 12.183], [9.838, 3.474, 7.7], [5.337, 2.861, 10.289], [8.956, 8.503, 7.718], [0.626, 0.074, 12.522], [1.59, 9.444, 13.119], [6.243, 2.294, 9.091], [4.578, 7.365, 8.099], [5.369, 8.294, 5.831], [9.338, 4.465, 5.351], [7.746, 9.7, 11.813], [8.583, 6.984, 5.44], [2.973, 9.179, 6.572], [0.223, 1.887, 10.657], [1.333, 9.26, 6.529], [5.412, 1.902, 7.746], [1.971, 0.1, 10.074], [9.041, 8.372, 6.096], [1.627, 9.396, 14.766], [1.845, 1.586, 6.428], [8.817, 8.661, 12.458], [5.596, 4.886, 7.472], [4.703, 2.762, 11.771], [6.102, 9.994, 9.467], [3.397, 1.702, 6.018], [0.953, 8.08, 12.497], [3.217, 5.222, 8.211], [0.969, 8.95, 8.086], [6.674, 5.241, 5.211], [6.469, 7.81, 23.363], [8.625, 0.562, 11.642], [10.425, 6.072, 23.736], [4.053, 9.344, 20.208], [0.423, 9.099, 16.483], [9.11, 9.846, 15.513], [2.367, 9.568, 23.783], [5.172, 9.559, 23.733], [2.686, 4.312, 21.959], [10.466, 4.323, 21.773], [6.756, 9.176, 19.648], [6.574, 3.569, 18.933], [2.368, 6.062, 23.777], [7.942, 0.813, 21.972], [6.468, 0.811, 23.359], [7.614, 9.564, 23.789], [0.051, 0.969, 19.608], [10.472, 0.814, 21.776], [9.338, 9.693, 20.131], [10.418, 2.575, 23.727], [2.691, 0.813, 21.968], [10.184, 0.246, 17.688], [5.222, 7.804, 21.774], [7.944, 7.817, 21.978], [0.329, 4.274, 19.612], [2.4, 0.534, 17.297], [3.44, 1.734, 11.507], [5.215, 4.309, 21.767], [2.362, 2.567, 23.778], [4.149, 2.874, 17.877], [0.387, 8.166, 19.772], [3.729, 5.911, 20.04], [2.325, 2.516, 16.842], [10.474, 7.829, 21.783], [7.528, 5.752, 17.028], [7.938, 4.319, 21.966], [3.806, 6.062, 22.25], [7.609, 2.564, 23.778], [9.056, 6.067, 22.262], [1.218, 4.316, 23.356], [5.818, 6.796, 17.006], [5.221, 0.806, 21.772], [9.796, 8.253, 18.109], [5.171, 6.055, 23.728], [8.169, 9.623, 18.399], [4.965, 0.263, 17.934], [7.829, 5.196, 18.887], [5.43, 8.419, 13.775], [5.167, 2.562, 23.725], [6.292, 6.533, 19.317], [4.671, 7.684, 15.571], [1.224, 7.817, 23.366], [1.218, 0.816, 23.361], [7.268, 8.456, 16.955], [3.807, 9.563, 22.255], [7.614, 6.06, 23.787], [9.051, 2.568, 22.253], [4.495, 5.377, 17.584], [10.424, 9.575, 23.747], [3.802, 2.563, 22.248], [1.208, 6.313, 19.552], [5.449, 2.045, 13.032], [1.408, 2.427, 19.13], [5.962, 1.905, 17.617], [0.448, 2.644, 16.267], [6.464, 4.312, 23.355], [2.788, 6.363, 18.225], [9.06, 9.568, 22.267], [2.692, 7.815, 21.971], [4.729, 4.212, 19.465], [9.504, 2.634, 20.149], [9.884, 7.38, 15.694], [6.214, 1.898, 15.683], [3.065, 9.725, 12.373], [7.111, 7.565, 14.479], [8.342, 8.218, 15.487], [7.801, 1.047, 17.826], [3.765, 9.452, 16.623], [4.68, 10.219, 14.777], [9.149, 1.566, 16.047], [9.582, 3.693, 13.723], [8.694, 3.569, 15.258], [4.882, 1.485, 14.588], [9.541, 4.34, 18.145], [1.431, 9.886, 19.759], [10.271, 4.939, 16.178], [3.313, 0.692, 19.381], [5.371, 8.145, 19.849], [1.739, 4.745, 17.513], [3.929, 2.583, 20.235], [1.955, 8.049, 17.349], [0.323, 4.784, 14.163], [4.516, 7.936, 18.187], [9.203, 5.94, 20.158]]}, "structure_after_r2SCAN": {"cell_angstrom": [10.5, 10.5, 29.0], "elements": "O Si O O O O O O Si Si O O O Si O O O Si O O Si O O O Si Si O Si Si Si Si O O O O O O Si Si O Si O Si O O O O O Si Si O O O Si O O O Si O O Si O Si O O Si Si O O O O O Hf O O O Hf O O O O O O O O O Hf O Hf O O O O O O O Hf O O O O O Hf O Hf O O O Hf O Hf Hf Hf O O O Hf O Hf Hf O O O Hf Hf O Hf O Hf O O Hf O O O Hf O Hf Hf Hf O Hf O O O O O Ge O Lu O Lu Ge O Ge O O Lu Lu Ge O O O O O O", "tags": "1100001100011111010100011011000110001000100101011100010010010101011010002121112222112222121221221112211112122222121211112112212221221111121221111111111111111111111111", "positions_angstrom": [[8.916, 3.843, 12.062], [0.872, 1.025, 9.323], [7.84, 9.416, 5.678], [8.157, 5.403, 7.468], [1.144, 0.239, 5.925], [3.814, 4.537, 5.666], [7.214, 9.136, 10.357], [6.827, 0.959, 9.652], [5.002, 1.686, 6.201], [2.759, 5.348, 6.628], [5.724, 2.92, 5.455], [6.628, 9.856, 12.77], [4.65, 10.089, 10.094], [3.346, 0.142, 10.907], [7.041, 5.518, 11.666], [4.999, 6.989, 12.401], [7.448, 3.324, 8.976], [8.59, 5.238, 11.334], [1.737, 1.59, 8.047], [3.674, 2.444, 14.845], [8.158, 5.497, 5.84], [0.932, 2.723, 5.727], [3.029, 6.828, 6.047], [9.094, 5.105, 9.808], [10.07, 7.879, 11.688], [9.995, 9.21, 8.731], [10.027, 8.475, 10.172], [10.214, 1.166, 11.959], [6.322, 9.556, 6.245], [4.019, 7.942, 6.663], [8.679, 4.283, 8.518], [5.174, 5.786, 10.023], [9.59, 6.371, 11.867], [1.177, 5.092, 6.527], [6.14, 9.698, 7.862], [0.122, 8.522, 5.682], [10.143, 1.992, 13.367], [4.744, 5.787, 8.525], [5.435, 4.437, 5.909], [9.903, 0.354, 8.78], [5.421, 5.655, 11.609], [5.652, 0.36, 5.584], [0.051, 3.935, 6.305], [4.56, 4.347, 12.116], [9.838, 3.474, 7.7], [5.22, 2.949, 10.138], [8.956, 8.503, 7.718], [0.738, 0.021, 12.422], [1.713, 9.373, 12.966], [6.227, 2.318, 9.071], [4.578, 7.365, 8.099], [5.369, 8.294, 5.831], [9.338, 4.465, 5.351], [7.857, 9.744, 11.766], [8.583, 6.984, 5.44], [2.973, 9.179, 6.572], [0.339, 1.897, 10.618], [1.333, 9.26, 6.529], [5.412, 1.902, 7.746], [2.009, 0.044, 9.998], [9.041, 8.372, 6.096], [1.859, 9.367, 14.583], [1.845, 1.586, 6.428], [8.906, 8.704, 12.472], [5.596, 4.886, 7.472], [4.672, 2.779, 11.643], [6.161, 10.011, 9.455], [3.397, 1.702, 6.018], [1.027, 8.017, 12.384], [3.217, 5.222, 8.211], [0.969, 8.95, 8.086], [6.674, 5.241, 5.211], [6.824, 8.023, 23.005], [8.752, 0.586, 11.588], [10.781, 6.284, 23.379], [4.382, 9.54, 19.851], [0.593, 9.142, 16.208], [9.317, 9.925, 15.206], [2.722, 9.78, 23.426], [5.527, 9.772, 23.375], [3.041, 4.525, 21.602], [10.822, 4.536, 21.415], [7.08, 9.348, 19.349], [6.94, 3.763, 18.57], [2.723, 6.274, 23.42], [8.297, 1.026, 21.614], [6.823, 1.023, 23.002], [7.969, 9.777, 23.432], [0.392, 1.164, 19.243], [10.828, 1.027, 21.418], [9.683, 9.908, 19.77], [10.773, 2.788, 23.369], [3.047, 1.025, 21.611], [10.524, 0.341, 17.315], [5.578, 8.017, 21.417], [8.3, 8.03, 21.621], [0.655, 4.473, 19.292], [2.753, 0.821, 17.053], [3.447, 1.692, 11.444], [5.57, 4.522, 21.409], [2.717, 2.779, 23.421], [4.516, 3.079, 17.518], [0.752, 8.365, 19.409], [4.066, 6.108, 19.687], [2.65, 2.763, 16.546], [10.83, 8.041, 21.426], [7.844, 5.946, 16.68], [8.294, 4.531, 21.609], [4.161, 6.274, 21.892], [7.964, 2.776, 23.42], [9.412, 6.28, 21.905], [1.573, 4.529, 22.999], [6.114, 6.968, 16.614], [5.576, 1.019, 21.414], [10.013, 8.345, 17.822], [5.526, 6.268, 23.371], [8.455, 9.797, 18.092], [5.306, 0.456, 17.644], [8.167, 5.405, 18.532], [5.429, 8.499, 13.602], [5.522, 2.775, 23.368], [6.599, 6.686, 18.984], [4.689, 7.812, 15.346], [1.579, 8.03, 23.009], [1.574, 1.029, 23.003], [7.506, 8.643, 16.675], [4.163, 9.776, 21.897], [7.969, 6.273, 23.43], [9.407, 2.78, 21.895], [4.815, 5.56, 17.242], [10.779, 9.788, 23.39], [4.158, 2.776, 21.891], [1.548, 6.479, 19.239], [5.623, 2.05, 12.73], [1.742, 2.662, 18.812], [6.302, 2.078, 17.297], [0.761, 2.81, 15.987], [6.819, 4.524, 22.997], [3.116, 6.551, 17.904], [9.416, 9.78, 21.909], [3.048, 8.028, 21.614], [5.11, 4.431, 19.098], [9.842, 2.826, 19.798], [10.048, 7.456, 15.356], [6.478, 1.997, 15.356], [3.174, 9.631, 12.224], [7.106, 7.601, 14.407], [8.506, 8.323, 15.175], [8.148, 1.222, 17.499], [3.978, 9.652, 16.453], [4.788, 10.352, 14.566], [9.494, 1.688, 15.741], [9.847, 3.745, 13.518], [8.97, 3.726, 15.05], [5.104, 1.586, 14.336], [9.882, 4.551, 17.809], [1.758, 10.114, 19.458], [10.582, 5.114, 15.863], [3.658, 0.936, 19.095], [5.69, 8.321, 19.508], [2.07, 4.961, 17.131], [4.288, 2.823, 19.884], [2.163, 8.287, 17.24], [0.628, 4.818, 13.83], [4.846, 8.104, 17.864], [9.539, 6.138, 19.811]]}, "run_times": ["melt and quench of 2 cells with the learned potential PET-MAD, 64 runs (166 atoms): 2,081 to 5,269 s each on 4 vCPUs (AMD EPYC, Intel Xeon).", "r²SCAN relaxation, 128 runs (166 atoms): 111 to 739 s each on 16 vCPUs (AMD EPYC, Intel Xeon).", "HSE06 single point, 4 runs (166 atoms): 415 to 2,049 s each on 16 vCPUs (AMD EPYC, Intel Xeon)."]}